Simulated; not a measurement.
{"formula": "Tc", "space_group": "P6_3/mmc", "property": "sound speeds, the Debye temperature, and rough estimates of the thermal conductivity", "method": {"name": "Christoffel's equation for sound, starting from the crystal as relaxed in BEEF-vdW", "program": "VASP 6.6.1", "run_in": "BEEF-vdW", "by_quantity": ["Debye temperature, longitudinal speed of sound, transverse speed of sound: BEEF-vdW, from the elastic constants"], "in_general": "The elastic constants, from strained cells in the ground state's own method, give the speeds and the Debye temperature. Cahill's model gives the conductivity of a glass, and Slack's formula a rough one for the crystal, with no scattering calculated and the anharmonicity guessed from Poisson's ratio. In our test on 51 measured crystals, with r²SCAN's elastic constants, Slack's was typically off by a factor of 2.6, either way. The ground state's own program gives the stresses. Our own scripts fit the elastic constants to them, and apply the published formulas."}, "values": {"longitudinal_sound_speed_of_a_polycrystal_in_km/s": 6.44, "shear_sound_speed_of_a_polycrystal_in_km/s": 3.43, "Debye_mean_of_the_sound_speeds_in_km/s": 3.82, "highest_sound_speed_in_any_direction_in_km/s": 6.9, "lowest_sound_speed_in_any_direction_in_km/s": 3.26, "acoustic_impedance_of_a_polycrystal_in_MRayl": 72.0, "Debye_temperature_from_the_elastic_constants_in_K": 466, "least_lattice_thermal_conductivity_at_300_K_by_Cahill's_model_in_W/(m_K)": 1.05, "lattice_thermal_conductivity_at_300_K_by_Slack's_formula_in_W/(m_K)": null}, "structure": {"cell": {"a": 2.758, "c": 4.414}, "sites": [["Tc", "2c", "1/3", "2/3", 0.25]], "relaxed_in": "BEEF-vdW", "starting_structure": "a measured one from the Crystallography Open Database"}, "notes_on_the_results": {"notes": ["Sound, from the elastic constants by VASP's BEEF-vdW: in a polycrystal 6.44 km/s lengthwise and 3.43 in shear, from a bulk modulus of 288 GPa, a shear modulus of 132 GPa and a density of 11.18 g/cm³. Its acoustic impedance is 72.0 MRayl.", "The three waves' speeds in km/s are 6.48, 3.34 and 3.26 along a; 6.90, 3.26 and 3.26 along c. Over all directions they range from 3.26 to 6.90.", "Debye temperature: 466 K, from a mean speed of 3.82 km/s, which is over the single crystal's directions and weights the slowest waves most.", "Cahill's model gives 1.05 W/(m K) at 300 K for the conductivity that its lattice would have as a glass, which is roughly the least that it could have.", "In BEEF-vdW it is a metal, whose electrons carry and scatter heat, so Slack's estimate is left out."]}, "run_times": {"this_calculation": ["The learned potential PET-OMat, finite-difference Hessian to precondition DFT's relaxation, 4 runs (2 atoms): 1 to 9 s each on 4 vCPUs (AMD EPYC), summing to 20 s.", "VASP, BEEF-vdW relaxation in a fixed cell for the elastic constants, 4 runs (2 atoms, 17,100 k-points): from 58 s (1 step) to 83 min (11 steps) on 16 vCPUs, summing to 2.1 h.", "Together these used 34 vCPU-hours."]}}